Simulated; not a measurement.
{"formula": "BaTe", "space_group": "Fm-3m", "property": "the gap in a hybrid whose exact exchange follows the crystal's screening at every distance", "method": {"name": "a range-separated dielectric-dependent hybrid, starting from the crystal as relaxed in r²SCAN+rVV10", "program": "dft", "run_in": "DD-RSH-CAM with spin–orbit coupling", "in_general": "DD-RSH-CAM (Chen et al., 2018, Phys. Rev. Materials 2, 073803) has full exact exchange at short range, and at long range a share 1/ε∞, by r²SCAN. Elements beyond Ni bring spin–orbit coupling, except beside some lanthanides. Zero-point motion is omitted. On 37 semiconductors without O or Cu, at measured cells, its mean error was 0.16 eV, and plain HSE06's 0.22. Many oxides' gaps are 0.5 to 1 eV too wide. The DFT code gives the permittivity, the screening and the levels. Our own scripts fit the range, and find the band edges, taking levels between the k-mesh's points from a like hybrid of shorter range."}, "notes": ["The share at long range is the inverse of the electronic permittivity, which by perturbation theory in r²SCAN is 5.37."], "values": {"band_gap_by_DD-RSH-CAM_in_eV": 2.47, "excess_of_the_least_direct_gap_over_the_band_gap_by_DD-RSH-CAM_in_eV": 0.41, "electronic_permittivity_by_r²SCAN": 5.37, "inverse_range_of_the_screening_in_Å⁻¹": 1.14}, "structure": {"cell": {"a": 7.016}, "sites": [["Ba", "4a", 0, 0, 0], ["Te", "4b", 0.5, 0.5, 0.5]], "relaxed_in": "r²SCAN+rVV10", "starting_structure": "a measured one from the Crystallography Open Database"}, "notes_on_the_results": {"notes": ["The DFT code calculated the crystal as relaxed in r²SCAN+rVV10, with no atom moved, and made its orbitals self-consistent in the dielectric-dependent hybrid DD-RSH-CAM. Here its share of exact exchange falls from 100% at short range to 18.6% at long range, and the rest is PBE's. The share is half way down when two electrons are 0.42 Å apart.", "The inverse range, μ = 1.14 Å⁻¹, is fitted to the screening, as calculated at 338 wavevectors in the random-phase approximation on r²SCAN's bands.", "Band gap in DD-RSH-CAM, with spin–orbit coupling: 2.47 eV, indirect, from Γ to X. The least direct gap is 2.88 eV, at X. Without the coupling the band gap is 2.76 eV."]}, "run_times": {"this_calculation": ["r²SCAN DFPT permittivity and Born charges with their ground state (2 atoms, 6×6×6 k-mesh, 6×6×6 k-mesh for the field's response in a reduced basis): 18 s on 4 vCPUs (AMD EPYC).", "RPA@r²SCAN dielectric matrix at one q-point with its ground state (2 atoms, 2×2×2 k-mesh, 775 empty bands, 150 eV screening cutoff): 4 s on 4 vCPUs (AMD EPYC).", "DD-RSH-CAM single point (2 atoms, 5×5×5 k-mesh): 10 s on 16 vCPUs (Intel Xeon).", "DD-RSH-CAM's screened stand-in single point with band energies (2 atoms, 5×5×5 k-mesh, bands at 1 k-point): 10 s on 16 vCPUs (Intel Xeon).", "r²SCAN+SOC single point with band energies (2 atoms, 4×4×4 k-mesh, with a search for the band edges over many further k-points): 7 s on 4 vCPUs (AMD EPYC).", "DD-RSH-CAM+SOC single point (2 atoms, 5×5×5 k-mesh): 24 s on 16 vCPUs (AMD EPYC).", "DD-RSH-CAM's screened stand-in+SOC single point with band energies (2 atoms, 5×5×5 k-mesh, bands at 1 k-point): 1.7 min on 16 vCPUs (Intel Xeon).", "Together these used 41 vCPU-minutes."]}}